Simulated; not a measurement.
{"formula": "La3Ce2ThP6", "space_group": "C2/m", "property": "magnetic ground state among collinear orders", "method": {"name": "r²SCAN+rVV10", "program": "dft", "known_error": "On compounds of Ce, Yb and the actinides in our tests, it told rightly whether a magnet has a net moment or is an antiferromagnet in 29 of 41, and gave moments to 30 of 43 that have no magnetic order. Its competing phases and elements may have used any of our builds. Put on one zero, their energies agreed within 0.13 meV per atom in nine of ten, but about one magnetic run in fifty ended in another state."}, "notes": ["The moments are spins alone, and a site's is that within a sphere whose radius is about 0.4 of its atom's shortest bond.", "The values with spin–orbit coupling rest on a further run, with no atom moved and the spins started along c. All the others leave it out. A small change in Ce's spin doesn't show that the coupling matters little.", "The polarisation is averaged over about 0.1 eV.", "r²SCAN leaves the 4f electron of trivalent Ce at the Fermi level, which can make an insulator a metal. A partly filled 4f shell has several states in r²SCAN, and a calculation can end in one that is up to 0.1 eV per atom above the lowest.", "r²SCAN+rVV10 can give a metal moments that are too large, or that the real one lacks, and can choose the wrong order.", "The moment on Ce is the spin alone, without the orbital moment, which opposes the spin and is usually larger."], "caution": "Some of these results are doubtful; see the notes after them.", "structure": {"cell": {"a": 7.303, "b": 12.645, "c": 7.311, "beta": 109.45}, "sites": [["La", "2a", 0, 0, 0], ["La", "4g", 0, 0.3324, 0], ["Ce", "4h", 0, 0.1664, 0.5], ["Th", "2d", 0, 0.5, 0.5], ["P", "4i", 0.2508, 0, 0.7423], ["P", "8j", 0.2456, 0.3349, 0.7419]], "relaxed_in": "r²SCAN+rVV10", "starting_structure": "a calculated one from the Alexandria database"}, "values": {"magnetic_order": "ferromagnetic", "kind_of_order_is_decided_in_this_method": false, "net_moment_μB_per_formula_unit": 1.86, "magnetisation_T": 0.068, "site_moments_μB": {"Ce": 0.89}, "spin_polarisation_at_fermi_level_percent": 51, "with_spin_orbit": {"sizes_of_spin_moments_μB": {"Ce": 0.86}, "net_spin_moment_μB_per_formula_unit": 1.76}, "without_it_on_the_same_k_points": {"sizes_of_spin_moments_μB": {"Ce": 0.88}, "net_spin_moment_μB_per_formula_unit": 1.8}, "list_of_orders": [{"order": "parallel spins", "energy_meV_per_magnetic_atom": 0}, {"order": "spins opposed in none of the Ce–Ce pairs at 4.22 Å and 2/5 at 7.31 Å", "energy_meV_per_magnetic_atom": 0.3}, {"order": "spins opposed in 1/3 of the Ce–Ce pairs at 4.22 Å and half at 7.31 Å", "energy_meV_per_magnetic_atom": 0.4}, {"order": "spins opposed in 1/3 of the Ce–Ce pairs at 4.22 Å and 2/5 at 7.31 Å", "energy_meV_per_magnetic_atom": 0.5}, {"order": "spins opposed in all of the Ce–Ce pairs at 4.22 Å and 1/5 at 7.31 Å", "energy_meV_per_magnetic_atom": 1.1}]}, "ground_state": {"method": "r²SCAN+rVV10", "program": "dft", "energy_above_hull_meV_per_atom": 0}, "notes_on_the_results": {"notes": ["By their coarse meshes of k-points, the list's energies can be several meV off.", "The magnetic order is undecided, since the lowest states are too close to rank with confidence. One of them has opposed spins and no net moment, and the values are for another.", "This is the lowest state found from 13 collinear starts. The list's distances and energies, per Ce, are from rougher runs with fewer k-points, on the structure relaxed from parallel spins. With the full k-points, and relaxed only where that promised a gain, the best other state lies 0.5 meV per Ce higher. The list leaves out further states, from +0.8 up."]}}